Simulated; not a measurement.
{"formula": "Co2TiSn", "space_group": "Fm-3m", "property": "surface energy and work function", "of": {"face": "(1 1 1)", "termination": "half a plane of Ti, with Co at 0.87 Å beneath it as cut"}, "method": {"name": "r²SCAN on a slab", "program": "dft", "known_error": "In our r²SCAN tests on four faces of Fe and Ni, work functions were 0.25 to 1.0 eV too low, and Fe's mean surface energy matched measurement; other magnets' are untested."}, "notes": ["Those differ slightly, which adds to the error of any difference between the runs, and can by itself fail a check.", "The slab was started in the crystal's magnetic order, and no other was tried at the face.", "The surface stress is rough: in our test on one face of a metal, it went from 0.8 to 1.9 N/m with the mesh and the thickness.", "The moments are sizes, for each element's outermost atoms, however deep those lie. Each is within a sphere whose radius is about 0.4 of its atom's shortest bond, so a change in that bond at the face changes the value by that alone.", "The cut leaves half of one plane on each side, and a face that ends in a whole plane can have very different values.", "The cut breaks 25.2 Co–Ti (2.62 Å), 18.9 Co–Co (3.03 Å), 18.9 Ti–Sn (3.03 Å) and 12.6 Co–Sn (2.62 Å) bonds per nm², for the two new faces together.", "The slab is bare and stoichiometric. A learned potential (PET-OMat) chose its cut and starting positions, from which r²SCAN relaxed it. A reconstruction may have been missed, and no other thickness was tried.", "The values leave out spin–orbit coupling.", "The remaining notes are on the crystal's structure and ground state.", "r²SCAN can give a metal moments that are too large, or that the real one lacks, and can choose the wrong order."], "values": {"surface_energy_J_per_m2": 2.56, "work_function_eV": 3.41, "tensile_surface_stress_averaged_over_directions_N_per_m": 0.1, "outer_atoms_move_out_from_slab_middle_A": {"Ti": -0.24}, "moment_within_spheres_of_topmost_atoms_μB": {"Co": 1.37}, "their_moment_within_spheres_in_the_crystal_μB": {"Co": 1.25}}, "structure": {"cell": {"a": 6.056}, "sites": [["Co", "8c", 0.25, 0.25, 0.25], ["Ti", "4a", 0, 0, 0], ["Sn", "4b", 0.5, 0.5, 0.5]], "relaxed_in": "r²SCAN", "starting_structure": "a measured one from the Crystallography Open Database", "slab": {"atoms": 24, "thickness_A": 10.5, "surface_cell": {"a": 4.28, "b": 7.42, "gamma": 90.0}}}, "ground_state": {"method": "r²SCAN", "program": "dft", "energy_above_hull_meV_per_atom": 0, "magnetic_order": "ferromagnetic"}, "notes_on_the_results": {"notes": ["Another cut of this face gives 2.39 J/m², as the mean of its two sides."]}, "run_times": {"this_property": ["The learned potential PET-OMat, first guess at the structure, which DFT may not use (4 atoms): 9 s on 4 vCPUs (Intel Xeon).", "The learned potential PET-OMat, screening and relaxations of candidate slabs, 3 runs (at most 96 atoms): from 19 s (1 face) to 97 s (8 faces) on 16 vCPUs, summing to 2.6 min.", "r²SCAN relaxation in a fixed cell, 4 runs (spin-polarised, cell with vacuum): from 28 s (16 atoms, 81 k-points, 4 steps) to 1.8 min (32 atoms, 36 k-points, 5 steps) on 16 vCPUs (AMD EPYC), summing to 5.1 min.", "r²SCAN single point, 7 runs (spin-polarised): from 28 s (12 atoms, 169 k-points, cell with vacuum) to 1.8 min (32 atoms, 81 k-points, cell with vacuum) on 16 vCPUs (AMD EPYC), summing to 6.8 min.", "r²SCAN single point, 3 runs (4 atoms, spin-polarised): from 55 s (3,211 k-points) to 1.9 min (3,627 k-points) on 4 vCPUs (AMD EPYC), summing to 3.8 min.", "r²SCAN relaxation in a fixed cell (12 atoms, 81 k-points, spin-polarised, cell with vacuum, 9 steps): 3.8 min on 16 vCPUs (AMD EPYC).", "Together these used 5.2 vCPU-hours.", "These runs were for 5 cuts of its faces together."]}}